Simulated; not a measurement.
{"formula": "MgRhSn2", "space_group": "Cmcm", "property": "plasma frequency and Fermi velocity", "method": {"name": "r²SCAN", "program": "The DFT code and BoltzTraP2 26.3.1", "known_error": "In our tests on 28 metals, its plasma frequencies missed the measured ones by 13% in the median and were mostly too high, most of all in the magnets Fe and FeSn, at 1.7 and 2.6 times the measured."}, "notes": ["BoltzTraP2 interpolated the bands from 1540 irreducible k-points. The sums over the Fermi surface are at 300 K, without spin–orbit coupling. The plasma frequency is Drude's, unscreened. All electrons are taken to have one mean free path λ, which isn't calculated. Correlations that make electrons heavier are left out."], "structure": {"cell": {"a": 4.045, "b": 9.867, "c": 8.151}, "sites": [["Mg", "4c", 0, 0.067, 0.25], ["Rh", "4c", 0, 0.7828, 0.25], ["Sn", "8f", 0, 0.3571, 0.0462]], "relaxed_in": "r²SCAN", "starting_structure": "a calculated one from the Alexandria database"}, "values": {"plasma_frequency_eV": 4.38, "rms_fermi_velocity_1e5_m_per_s": 6.83, "resistivity_times_mean_free_path_1e-16_ohm_m2": 18.8, "lowest_plasma_frequency_eV": 3.65, "highest_plasma_frequency_eV": 5.05, "resistivity_times_mean_free_path_along_best_axis_1e-16_ohm_m2": 14.2, "resistivity_times_mean_free_path_along_worst_axis_1e-16_ohm_m2": 25.2}, "ground_state": {"method": "r²SCAN", "program": "dft", "energy_above_hull_meV_per_atom": 0, "magnetic_order": "none"}, "notes_on_the_results": {"notes": ["The plasma frequency is 5.05 eV along c, 4.33 along a and 3.65 along b, with a root mean square of 4.38. On their own k-mesh, these sums have 0.32 states per eV and atom at the Fermi level.", "The resistivity times λ is 14.2 × 10⁻¹⁶ Ω m² along c, 20.1 along a and 25.2 along b, with a harmonic mean of 18.8."]}, "run_times": {"this_property": ["r²SCAN single point with band energies (8 atoms, 320 k-points, bands at 90 k-points): 18 s on 4 vCPUs (AMD EPYC).", "r²SCAN single point with band energies, 6 runs (8 atoms, 320 k-points): from 10 s (bands at 238 k-points) to 34 s (bands at 1,540 k-points) on 16 vCPUs (AMD EPYC), summing to 1.7 min.", "BoltzTraP2, band interpolation and Boltzmann transport, 4 runs (8 atoms, 5 bands): from 10 s (90 irreducible k-points) to 21 s (1,540 irreducible k-points) on 4 vCPUs (AMD EPYC), summing to 54 s.", "Together these used 33 vCPU-minutes."]}}